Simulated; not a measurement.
{"formula": "ZrFe4Au", "space_group": "F-43m", "property": "plasma frequency and Fermi velocity", "method": {"name": "r²SCAN", "program": "The DFT code and BoltzTraP2 26.3.1", "known_error": "In our tests on 28 metals, its plasma frequencies missed the measured ones by 13% in the median and were mostly too high, most of all in the magnets Fe and FeSn, at 1.7 and 2.6 times the measured."}, "notes": ["BoltzTraP2 interpolated the bands from 84 irreducible k-points. The sums over the Fermi surface are at 300 K, without spin–orbit coupling. The plasma frequency is Drude's, unscreened. All electrons are taken to have one mean free path λ, which isn't calculated. Correlations that make electrons heavier are left out.", "These are the figures of the magnetic order that is given, and can change much with that order.", "The remaining notes are on the crystal's structure and ground state.", "r²SCAN puts the magnetic metals Cr, Fe and Co too low in energy beside many of their compounds, so one that has been made can seem unstable, most of all where that element is among its competing phases.", "r²SCAN can give a metal moments that are too large, or that the real one lacks, and can choose the wrong order."], "values": {"plasma_frequency_eV": 3.04, "rms_fermi_velocity_1e5_m_per_s": 3.77, "resistivity_times_mean_free_path_1e-16_ohm_m2": 24.3, "spin_polarisation_of_current_percent": 71}, "structure": {"cell": {"a": 6.977}, "sites": [["Zr", "4a", 0, 0, 0], ["Fe", "16e", 0.6259, 0.6259, 0.6259], ["Au", "4c", 0.25, 0.25, 0.25]], "relaxed_in": "r²SCAN", "starting_structure": "a calculated one from the Alexandria database"}, "ground_state": {"method": "r²SCAN", "program": "dft", "energy_above_hull_meV_per_atom": 69, "magnetic_order": "ferrimagnetic"}, "notes_on_the_results": {"notes": ["The mean plasma frequency is 2.80 eV for the majority spin and 1.16 eV for the minority spin, which add in squares. In these sums the two spins have 0.19 and 0.16 states per eV and atom, with root-mean-square velocities of 4.74 and 2.13 × 10⁵ m/s. With one relaxation time, the current's spin polarisation is 71%, in favour of the majority spin."]}, "run_times": {"this_property": ["r²SCAN single point with band energies, 2 runs (6 atoms, 1,024 k-points, spin-polarised): 25 s (bands at 45 k-points) and 31 s (bands at 84 k-points) on 4 vCPUs (AMD EPYC).", "r²SCAN single point with band energies (6 atoms, 1,024 k-points, bands at 320 k-points, spin-polarised): 20 s on 16 vCPUs (AMD EPYC).", "BoltzTraP2, band interpolation and Boltzmann transport, 2 runs (6 atoms): 9 s (9 bands, 45 irreducible k-points) and 9 s (10 bands, 84 irreducible k-points) on 4 vCPUs (AMD EPYC).", "Together these used 10 vCPU-minutes."]}}